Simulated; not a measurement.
{"formula": "Mg2SbO2(AsO4)", "space_group": "Cmcm", "property": "lattice thermal conductivity", "of": {"temperature_K": 300}, "method": {"name": "harmonic phonons by finite displacements in r²SCAN", "program": "Our DFT code for the forces and phonopy 4.13 for the interpolation, with our own scripts for the force constants and sums", "known_error": "In our tests of r²SCAN, 11 of 136 crystals with a measured structure had an imaginary mode, and in 7 crystals whose lowest mode was at 20i to 73i cm⁻¹, VASP's lay within 9 cm⁻¹ of it."}, "notes": ["Wavevectors q are in the reciprocal axes of the conventional cell. After ≡ comes the shortest equivalent one.", "The values leave out spin–orbit coupling.", "The remaining notes are on the crystal's structure and ground state.", "The gap in r²SCAN is typically 20 to 30% too narrow, by our tests."], "caution": "Some of these results are doubtful; see the notes after them.", "values": {"conductivity_W_per_m_K": null}, "structure": {"cell": {"a": 7.891, "b": 12.325, "c": 5.33}, "sites": [["Mg", "8g", 0.1937, 0.0949, 0.25], ["Sb", "4c", 0, 0.4168, 0.25], ["As", "4c", 0, 0.8005, 0.25], ["O", "8e", 0.3378, 0, 0], ["O", "8f", 0, 0.1158, 0.0033], ["O", "8g", 0.1758, 0.7269, 0.25]], "relaxed_in": "r²SCAN", "starting_structure": "a calculated one from the Open Quantum Materials Database"}, "ground_state": {"method": "r²SCAN", "program": "our DFT code", "energy_above_hull_meV_per_atom": 36, "magnetic_order": "none"}, "notes_on_the_results": {"notes": ["No conductivity was calculated, since the Boltzmann equation needs every phonon to be real.", "There are imaginary modes at 1 of the 6 wavevectors that were calculated. The lowest calculated mode is 29i cm⁻¹ at the zone-boundary point q = (1, 0, 0) ≡ (0, 1, 0). It has 69% of its kinetic energy on O and 22% on As. O moves furthest. So the crystal would distort at 0 K, unless zero-point motion prevents it. Heat can make such a structure stable, which harmonic phonons can't show."]}, "run_times": {"this_property": ["Our DFT code, r²SCAN single point (20 atoms, 64 k-points): 16 s on 4 vCPUs (AMD EPYC).", "Our DFT code, r²SCAN single point, 81 runs: from 8 s (20 atoms, 64 k-points) to 23 s (40 atoms, 32 k-points) on 16 vCPUs (AMD EPYC), summing to 21 min.", "Our DFT code, r²SCAN DFPT permittivity and Born charges with their ground state (20 atoms, 48 k-points, further k-points of its own for the field's response): 20 s on 16 vCPUs (AMD EPYC).", "phonopy, phonon spectrum and thermal properties from given force constants (20 atoms): 4 s on 4 vCPUs (AMD EPYC).", "phonopy, phonon density of states from given force constants (20 atoms): 4 s on 4 vCPUs (AMD EPYC).", "Together these used 5.7 vCPU-hours."]}}